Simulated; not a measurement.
{"formula": "Ca3Ni3Ge", "space_group": "Cmcm", "property": "optical response and colour of a metal", "method": {"name": "r²SCAN", "program": "dft", "known_error": "In our tests on 21 metals, its reflectance near 633 nm missed the measured one by 4 percentage points in the median, but by 19 to 28 in copper, TiN and AuAl₂, and in an earlier test by 38 in VN."}, "notes": ["The spectrum is that of independent particles, without local fields or spin–orbit coupling. The free electrons' damping isn't calculated, but taken as 0.1 eV. The transitions between bands are smeared by 0.1 eV, and their lifetimes, which would smooth peaks and dips, are left out.", "A reflectance is a flat surface's at normal incidence, and the colour is that of its mirror reflection in daylight. They and ε are means over polarisations. The film is free-standing and has that mean ε, and the sunlight is AM1.5G. The sphere is far smaller than the wavelength, and a value for a range is a mean over photon energy.", "The lowest plasmon is taken as the first energy at which ε₁ rises through zero with an ε₂ under 2, or under 5 if that zero is sharp. The strongest peak of energy loss can lie far higher. Over 8 eV ε₁ often grazes zero, so the plasmon can be many eV wide, and another zero could have counted. Its energy hasn't been tested against measurement."], "values": {"unscreened_plasma_energy_of_free_electrons_eV": 3.04, "least_unscreened_plasma_energy_over_polarisations_eV": 1.81, "polarisation_of_plasmon_and_onset": "along a", "lowest_plasmon_eV": 12.25, "interband_onset_eV": null, "reflectance_percent": {"450 nm": 48, "550 nm": 53, "633 nm": 54, "650 nm": 55}, "permittivity_at_633_nm": {"ε1": -4.2, "ε2": 13}, "interband_ε2": {"0.5 eV": 74, "0.75 eV": 33, "1 eV": 24, "1.25 eV": 22, "1.5 eV": 21, "2 eV": 12, "3 eV": 8.6, "5 eV": 3.9}, "plasmonic_quality_−ε1/ε2_at_633_nm": 0.33, "colour_CIELAB": {"L*": 78, "a*": -1, "b*": 4, "C*": 5}, "sunlight_absorbed_by_an_opaque_piece_percent": 41, "daylight_through_a_10_nm_film_percent": 35, "width_of_hyperbolic_range_eV": 0.0, "absorption_of_a_small_sphere_in_water_um2_per_um3": {"400 to 700 nm": 24, "700 to 1350 nm": 6.2}, "mean_interband_ε2_from_800_to_2500_nm": 30}, "structure": {"cell": {"a": 4.058, "b": 10.461, "c": 12.955}, "sites": [["Ca", "4c", 0, 0.0114, 0.25], ["Ca", "8f", 0, 0.2742, 0.6053], ["Ni", "4c", 0, 0.3298, 0.25], ["Ni", "8f", 0, 0.4355, 0.0853], ["Ge", "4a", 0, 0, 0]], "relaxed_in": "r²SCAN", "starting_structure": "a calculated one from the Alexandria database"}, "ground_state": {"method": "r²SCAN", "program": "dft", "energy_above_hull_meV_per_atom": 93, "magnetic_order": "none"}, "notes_on_the_results": {"notes": ["The free electrons' plasma energy is 3.04 eV (4.1 along a, 1.8 along b and 2.8 along c). The plasmon is given for light polarised along a, where the crystal conducts best. That polarisation's ε₁ first rises through zero at 6.70 eV, but with an ε₂ of 2.9 that is too damped to count as a plasmon. With such a loss a zero counts only if its width is under a fifth of its energy, and this one's width is 2.97 eV. The lowest zero that is sharp, or has little loss, is the plasmon at 12.25 eV.", "For light polarised along a, the ε₂ of the transitions between bands is already over 1 at 0.3 eV, the lowest energy that is looked at, so no onset is given. A clear window, in which it stays under 1 just above the plasmon, is looked for only where the plasmon lies under 5 eV.", "At 633 nm, by axis, ε is −9.4 + 14i along a, 0.82 + 12i along b and −4.0 + 12i along c. Depending on the polarisation, it reflects 64% along a, 44% along b and 53% along c, a contrast of 21 points by the unrounded values.", "The absorption of a small sphere of it in water has no strong, clear peak between 0.5 and 5 eV, but rises to 94 μm² per μm³ by 5 eV. The sphere's plasmon needs ε₁ near −3.5 and a small ε₂.", "From 1.84 eV to 3.16 eV, ε₁ is negative for one polarisation and positive for another, and that is the widest of several such stretches. But to count as hyperbolic it has to be larger in size than ε₂ in both, and no such range is 0.05 eV wide. Within that stretch it comes nearest at 2.88 eV, where ε is −3.3 + 7.5i along a, 2.2 + 10i along b and −4.5 + 8.4i along c."]}, "run_times": {"this_property": ["r²SCAN single point with independent-particle optics (14 atoms, 288 k-points, 144-point k-mesh for the optics, 240 bands, k·p interpolation between the k-points): 2.1 min on 16 vCPUs (Intel Xeon)."]}}